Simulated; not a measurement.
{"material": "amorphous P₀.₇La₀.₃O₂.₂ on 4H-SiC", "family": "amorphous insulators on GaN and silicon carbide", "design": {"channel": "4H-SiC", "host": "P", "guest": "La", "share": 0.3, "nitrogen": 0}, "what": "one cell of amorphous P₀.₇La₀.₃O₂.₂", "formula": "La10O75P24", "method": "Quenched from the melt with the learned potential PET-MAD, which also gave the vibrations, and relaxed with its cell in r²SCAN (our DFT code). The gap with vibrations is from one snapshot, so its difference from the gap at rest is noisy. A gap is at Γ. It passes over one filled level for every 20 anions, and up to as many empty ones that are spread over fewer than ten atoms. The optical permittivity is from r²SCAN in VASP.", "check_against_measurements": {"summary": "Barriers for holes were compared with 18 photoemission values from three groups, mostly of simple oxides on GaN. A change of insulator within one group's values was 0.63 eV off, against 1.03 eV for predicting no change, but among the metal oxides alone it was hardly better than predicting no change. Barriers for electrons failed the same check (1.6 eV off, no better than no change), and oxynitrides, the interface's own dipole and the other properties are unchecked.", "properties": {"barrier for holes": {"bar": "missed, with an error in a change of 0.63 eV, where 0.5 was allowed and predicting no change gives 1.03", "least_change_taken_as_resolved": "0.65 eV"}}, "failed": {"barrier for electrons": "an error in a change of 1.63 eV, against a bar of 0.50 and 1.60 for predicting no change"}}, "known_limit": "Against 12 measured cases on GaN and SiC, ten of this method's conduction edges were within about 0.8 eV, as often high as low. MgO's was about 3 eV too low, and that of an oxide of Al and Ti 1.5 eV too high. So a change in the barrier for electrons between insulators was no better than predicting none.", "caveats": ["By our own rule, a cell is partly crystallised if its cations' strongest Bragg peak is over half a perfect crystal's. Glassy ones have 0.15 to 0.4 of it, and some lie between.", "The hybrid's gaps of these glasses can miss those of real films by about 2 eV either way. Silica's is 9.9 eV against a measured 8.9 (Afanas'ev and Stesmans, 2000), and MgO's barriers on GaN are 2.3 eV for holes and 0.1 for electrons, against a measured 1.2 and 2.8 (Supardan and colleagues, 2019)."], "quench_ps": 14.4, "partly_crystallised": false, "density_g_cm3": 3.257, "optical_permittivity_zz": 2.578, "gap_ev": {"r2scan": 4.915, "hse06": 6.734, "dielectric_dependent_pbe0": 8.909, "dielectric_dependent_pbe0_with_vibrations": 8.827}, "cations": {"La": {"anions_around": 7.7, "median_bond_angstrom": 2.536}, "P": {"anions_around": 4.0, "median_bond_angstrom": 1.523}}, "largest_force_left_ev_angstrom": 0.034, "structure_from_learned_potential": {"lattice_angstrom": [[12.031, 0.0, 0.0], [0.0, 12.031, 0.0], [0.0, 0.0, 12.031]], "sites_fractional": [["P", 0.6213, 0.5686, 0.7438], ["O", 0.6461, 0.4473, 0.7537], ["O", 0.9712, 0.2281, 0.2021], ["P", 0.8315, 0.4966, 0.0388], ["P", 0.352, 0.875, 0.9761], ["O", 0.6974, 0.7347, 0.1667], ["O", 0.0535, 0.9144, 0.1189], ["P", 0.1805, 0.6917, 0.2476], ["P", 0.2497, 0.6486, 0.0095], ["O", 0.8718, 0.811, 0.1019], ["La", 0.2523, 0.0214, 0.7038], ["O", 0.2134, 0.8117, 0.2536], ["O", 0.5017, 0.6029, 0.6893], ["P", 0.0055, 0.7888, 0.5148], ["P", 0.7986, 0.1459, 0.5854], ["La", 0.192, 0.0069, 0.2287], ["O", 0.1247, 0.7395, 0.5135], ["O", 0.7236, 0.1962, 0.1406], ["P", 0.8637, 0.8344, 0.7023], ["O", 0.1635, 0.1751, 0.792], ["O", 0.4292, 0.3825, 0.2306], ["O", 0.5682, 0.8252, 0.3025], ["O", 0.0605, 0.6737, 0.2831], ["P", 0.9812, 0.9866, 0.8479], ["O", 0.5342, 0.628, 0.2316], ["O", 0.0194, 0.7615, 0.9706], ["La", 0.5529, 0.6287, 0.0299], ["O", 0.0559, 0.5785, 0.6225], ["O", 0.2604, 0.612, 0.3023], ["O", 0.3485, 0.929, 0.8637], ["O", 0.9704, 0.4251, 0.2596], ["O", 0.9156, 0.7217, 0.4675], ["O", 0.2692, 0.318, 0.0043], ["O", 0.2833, 0.1833, 0.6009], ["P", 0.9794, 0.8546, 0.0407], ["O", 0.6333, 0.6349, 0.8487], ["O", 0.6952, 0.1034, 0.531], ["O", 0.5795, 0.1072, 0.016], ["O", 0.8771, 0.3737, 0.0792], ["P", 0.1711, 0.645, 0.6025], ["O", 0.5242, 0.5773, 0.483], ["O", 0.8452, 0.2589, 0.5543], ["O", 0.9262, 0.4901, 0.4748], ["O", 0.8021, 0.8711, 0.2894], ["P", 0.6969, 0.186, 0.272], ["O", 0.8892, 0.0524, 0.5277], ["O", 0.7074, 0.5002, 0.0569], ["O", 0.3275, 0.1328, 0.4058], ["O", 0.5541, 0.7734, 0.5568], ["La", 0.6639, 0.9246, 0.4581], ["O", 0.3186, 0.9549, 0.0711], ["O", 0.1888, 0.2836, 0.4327], ["La", 0.3762, 0.4902, 0.3917], ["O", 0.9691, 0.115, 0.8508], ["O", 0.0453, 0.3694, 0.5895], ["P", 0.9762, 0.4723, 0.5902], ["O", 0.3859, 0.3208, 0.4799], ["O", 0.706, 0.2623, 0.9429], ["O", 0.6798, 0.6188, 0.6328], ["O", 0.1957, 0.1929, 0.1647], ["O", 0.1865, 0.7001, 0.7116], ["O", 0.6985, 0.6692, 0.3641], ["P", 0.6415, 0.2125, 0.036], ["O", 0.8604, 0.7435, 0.7857], ["O", 0.0057, 0.3141, 0.8408], ["O", 0.256, 0.5789, 0.5439], ["O", 0.5562, 0.3046, 0.0839], ["O", 0.1787, 0.6534, 0.1182], ["P", 0.9752, 0.3441, 0.1614], ["P", 0.374, 0.0098, 0.4344], ["P", 0.6165, 0.7102, 0.2792], ["P", 0.4935, 0.2815, 0.2004], ["O", 0.1794, 0.589, 0.9261], ["O", 0.4646, 0.8239, 0.0118], ["La", 0.9877, 0.2864, 0.4097], ["P", 0.0681, 0.2088, 0.8615], ["O", 0.702, 0.9342, 0.1079], ["La", 0.8879, 0.6044, 0.3082], ["O", 0.927, 0.9485, 0.9602], ["La", 0.5096, 0.9833, 0.1595], ["O", 0.0784, 0.0336, 0.6081], ["O", 0.7935, 0.2231, 0.3369], ["O", 0.8916, 0.9504, 0.7609], ["La", 0.8091, 0.3283, 0.785], ["O", 0.0962, 0.1917, 0.9882], ["O", 0.8642, 0.498, 0.9155], ["P", 0.56, 0.6517, 0.5759], ["O", 0.3635, 0.6003, 0.0282], ["O", 0.4911, 0.0113, 0.4784], ["O", 0.795, 0.1421, 0.7107], ["O", 0.895, 0.5807, 0.1065], ["O", 0.6492, 0.0713, 0.2924], ["O", 0.9829, 0.8159, 0.64], ["O", 0.0882, 0.3663, 0.0975], ["P", 0.1783, 0.2679, 0.0663], ["O", 0.292, 0.9576, 0.5149], ["O", 0.4414, 0.1691, 0.1959], ["O", 0.2625, 0.7753, 0.9726], ["P", 0.0153, 0.028, 0.5026], ["P", 0.7678, 0.8519, 0.1718], ["La", 0.0101, 0.6142, 0.8364], ["O", 0.0147, 0.9026, 0.4539], ["O", 0.897, 0.4849, 0.6886], ["O", 0.7744, 0.8562, 0.6216], ["O", 0.0541, 0.09, 0.4014], ["O", 0.0944, 0.9455, 0.8275], ["O", 0.5984, 0.2758, 0.2846], ["O", 0.3691, 0.963, 0.315], ["P", 0.2926, 0.2359, 0.4871]]}, "structure_after_r2scan": {"lattice_angstrom": [[11.925, 0.713, 0.066], [0.713, 11.861, 0.3], [0.066, 0.3, 12.061]], "sites_fractional": [["P", 0.6081, 0.583, 0.7663], ["O", 0.6339, 0.457, 0.7608], ["O", 0.0338, 0.2112, 0.2113], ["P", 0.8511, 0.4815, 0.0474], ["P", 0.3571, 0.8508, 0.9833], ["O", 0.6887, 0.7255, 0.1664], ["O", 0.0121, 0.9101, 0.1297], ["P", 0.1671, 0.6912, 0.2528], ["P", 0.2444, 0.6397, 0.0207], ["O", 0.8459, 0.8098, 0.071], ["La", 0.2683, 0.0126, 0.7063], ["O", 0.2004, 0.8088, 0.256], ["O", 0.4902, 0.638, 0.7087], ["P", 0.9718, 0.7813, 0.5257], ["P", 0.7884, 0.1639, 0.5622], ["La", 0.1594, 0.0048, 0.211], ["O", 0.0912, 0.7144, 0.5194], ["O", 0.7438, 0.1801, 0.1175], ["P", 0.8466, 0.8531, 0.7216], ["O", 0.156, 0.1737, 0.7735], ["O", 0.4845, 0.4303, 0.2335], ["O", 0.5561, 0.8439, 0.2924], ["O", 0.0445, 0.6853, 0.2875], ["P", 0.9772, 0.0005, 0.8435], ["O", 0.5239, 0.6418, 0.2546], ["O", 0.0229, 0.772, 0.9697], ["La", 0.547, 0.5874, 0.0624], ["O", 0.0949, 0.5028, 0.5689], ["O", 0.2465, 0.6018, 0.3147], ["O", 0.356, 0.9069, 0.8678], ["O", 0.9985, 0.4148, 0.255], ["O", 0.8802, 0.7321, 0.4718], ["O", 0.285, 0.2932, 0.9546], ["O", 0.3122, 0.1817, 0.612], ["P", 0.9596, 0.8597, 0.036], ["O", 0.6184, 0.6286, 0.8777], ["O", 0.7196, 0.0827, 0.5131], ["O", 0.5714, 0.1344, 0.0136], ["O", 0.9193, 0.3553, 0.0798], ["P", 0.1558, 0.6081, 0.5996], ["O", 0.5337, 0.5925, 0.5106], ["O", 0.7924, 0.2764, 0.5002], ["O", 0.9197, 0.4918, 0.4679], ["O", 0.7967, 0.8544, 0.2663], ["P", 0.7283, 0.1652, 0.2505], ["O", 0.9267, 0.1024, 0.5418], ["O", 0.7425, 0.4909, 0.1134], ["O", 0.3192, 0.1542, 0.4087], ["O", 0.5436, 0.7974, 0.5599], ["La", 0.6719, 0.9133, 0.4467], ["O", 0.3223, 0.9373, 0.072], ["O", 0.1587, 0.2775, 0.4798], ["La", 0.3977, 0.5141, 0.408], ["O", 0.9632, 0.1348, 0.8452], ["O", 0.9705, 0.3439, 0.614], ["P", 0.9674, 0.4698, 0.5861], ["O", 0.3521, 0.3424, 0.4756], ["O", 0.7138, 0.2617, 0.9254], ["O", 0.6735, 0.6396, 0.6622], ["O", 0.2552, 0.1591, 0.1266], ["O", 0.1295, 0.6359, 0.7163], ["O", 0.6915, 0.6813, 0.3705], ["P", 0.6514, 0.2196, 0.0229], ["O", 0.8437, 0.7753, 0.8211], ["O", 0.0097, 0.3306, 0.8475], ["O", 0.2729, 0.5931, 0.5578], ["O", 0.581, 0.3303, 0.0787], ["O", 0.1681, 0.6523, 0.1276], ["P", 0.021, 0.3309, 0.1637], ["P", 0.3709, 0.0244, 0.4214], ["P", 0.6066, 0.7222, 0.2814], ["P", 0.5327, 0.3141, 0.2038], ["O", 0.1778, 0.5867, 0.9385], ["O", 0.4659, 0.7789, 0.0185], ["La", 0.9769, 0.2733, 0.414], ["P", 0.0694, 0.2132, 0.8554], ["O", 0.6639, 0.9316, 0.0991], ["La", 0.8829, 0.6106, 0.2997], ["O", 0.9148, 0.9672, 0.9536], ["La", 0.4838, 0.0232, 0.1656], ["O", 0.1018, 0.9808, 0.6037], ["O", 0.8377, 0.1701, 0.3036], ["O", 0.8945, 0.9707, 0.7523], ["La", 0.8144, 0.3431, 0.7723], ["O", 0.1123, 0.1808, 0.9786], ["O", 0.8403, 0.4835, 0.9215], ["P", 0.5554, 0.6753, 0.5946], ["O", 0.3575, 0.5753, 0.0484], ["O", 0.4979, 0.0218, 0.4219], ["O", 0.7787, 0.1767, 0.6854], ["O", 0.9274, 0.5687, 0.0776], ["O", 0.6639, 0.0663, 0.2755], ["O", 0.956, 0.7977, 0.6527], ["O", 0.1307, 0.3492, 0.0936], ["P", 0.2122, 0.2452, 0.037], ["O", 0.3232, 0.9657, 0.5216], ["O", 0.4622, 0.2195, 0.2122], ["O", 0.2595, 0.7666, 0.9818], ["P", 0.0281, 0.0144, 0.5072], ["P", 0.7458, 0.8451, 0.1547], ["La", 0.995, 0.6112, 0.8652], ["O", 0.9742, 0.9036, 0.4696], ["O", 0.9131, 0.5356, 0.6813], ["O", 0.7527, 0.8828, 0.6439], ["O", 0.0756, 0.0626, 0.4015], ["O", 0.0958, 0.9533, 0.8331], ["O", 0.6462, 0.2808, 0.2731], ["O", 0.3355, 0.984, 0.3086], ["P", 0.2834, 0.2442, 0.502]]}, "run_times": ["r²SCAN and HSE06 on the channel's crystal in our DFT code (8 atoms): 8 s on 16 vCPUs (Intel Xeon).", "melt, quench and vibrations of the glass with PET-MAD, 6 runs (109 atoms): 2,513 to 5,210 s each on 4 vCPUs (AMD EPYC).", "r²SCAN relaxation of the glass in our DFT code, 6 runs (109 atoms): 321 to 1,168 s each on 16 vCPUs (AMD EPYC, Intel Xeon).", "levels of the glass in our DFT code, once with HSE06 and twice with dielectric-dependent PBE0, 6 runs (109 atoms): 305 to 1,242 s each on 16 vCPUs (AMD EPYC, Intel Xeon).", "melt and quench of the insulator on the channel with PET-MAD, 10 runs (276 atoms): 651 to 3,178 s each on 16 vCPUs (AMD EPYC, Intel Xeon).", "r²SCAN relaxation of the stack in our DFT code, 10 runs (372 atoms): 273 to 530 s each on 16 vCPUs (AMD EPYC, Intel Xeon)."]}